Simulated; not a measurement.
{"material": "amorphous Be₀.₉Er₀.₁O₁.₀₅ on Ge", "family": "amorphous insulators on silicon, germanium and other cubic channels", "design": {"channel": "Ge", "host": "Be", "guest": "Er", "share": 0.1, "nitrogen": 0}, "what": "one periodic stack of amorphous Be₀.₉Er₀.₁O₁.₀₅ and Ge(001), with two interfaces", "formula": "Be77Er8Ge88O105", "method": "A stack is periodic, with two abrupt interfaces on Ge(001), and has no native oxide, interlayer, hydrogen or fixed charge. The insulator has just enough extra anions to take the electrons of the faces' cut bonds. The insulator was melted and quenched between the faces by the learned potential PET-MAD, with every mass set to 25 u, under restraints that keep the channel whole, its back bonds free of anions, the anions apart and the film unpolarised. Then r²SCAN relaxed it for up to about eight steps at one k-point, with the channel's inner planes held, and lined up the two sides by the potentials at their atoms. The insulator's edges are medians over 6 cells of the glass alone, which PET-MAD quenched and r²SCAN relaxed. They are from PBE0 with 1/ε∞ of exact exchange, in one snapshot of PET-MAD's zero-point and 300 K vibrations. The channel's edges are HSE06's at r²SCAN's lattice, with the valence edge raised as spin–orbit coupling raises r²SCAN's. The code is our DFT code, but for the channel's lattice and spin–orbit shift and the glass's ε∞, which are VASP's.", "check_against_measurements": {"summary": "This method failed its check, against internal photoemission from one group on 12 channels and photoemission from seven groups on silicon. Between channels, a change in the insulator's conduction edge over the channel's valence edge was 0.68 eV off (root mean square), where 0.5 was allowed and predicting no change gives 0.70. A change of insulator was 0.69 eV off for electrons, against 0.64, and 0.87 for holes, against 0.92. Without silica, both were about twice as far off as predicting no change. Against internal photoemission, the conduction edges of insulators other than silica lay 0.5 eV too low on silicon, on average, and 0.5 eV too high on germanium. Barriers for holes were 0.7 eV too high on average, and Al₂O₃'s and HfO₂'s on silicon 0.9 to 2.3 eV too high. Nine of the alloy channels weren't compared, SiGe among them. The channel's gap, which the barrier for electrons subtracts, is unchecked, as are the density, the permittivity and the bonds.", "properties": {}}, "known_limit": "Where our DFT code holds a lanthanide's 4f shell in the core, it uses pslibrary's PAW files with an added f projector. That projector was set by agreement with VASP, so a repeat in VASP isn't wholly independent.", "caveats": ["The potential feels no long-range field, and it sets where the ions near the interface end up, and so the interface's dipole. Melting eight pairs again in r²SCAN moved their mean barriers by up to 0.7 eV, and the standard errors leave that out.", "A stack has a gap if r²SCAN gives it over 0.3 eV at its one k-point. The others are averaged in, and the mean is unsound if they are the majority.", "The learned potential treated Er as Y. DFT has Er with its 4f shell in the core, so the edges leave out any 4f levels.", "By our own rule, a cell is partly crystallised if its cations' strongest Bragg peak is over half a perfect crystal's. Glassy ones have 0.15 to 0.4 of it, and some lie between.", "The hybrid's gaps of these glasses can miss those of real films by about 2 eV either way. Silica's is 9.9 eV against a measured 8.9 (Afanas'ev and Stesmans, 2000)."], "this_stack": {"electron_barrier_ev": 3.619, "hole_barrier_ev": 3.469, "r2scan_gap_at_one_k_point_ev": 0.931}, "mean_of_all_stacks": {"electron_barrier_ev": 3.833, "hole_barrier_ev": 3.253, "percent_with_a_gap": 90.0}, "partly_crystallised": false, "strongest_bragg_peak_of_the_cations": 0.14, "mean_atom_of_the_channel_faces": {"bonds_to_insulator_anions": 2.0, "bonds_to_insulator_cations": 0.0, "bonds_along_the_face": 0.0, "share_with_under_four_bonds": 0.0}, "largest_force_left_ev_angstrom": 0.135, "quench_ps": 15.3, "structure_from_learned_potential": {"lattice_angstrom": [[11.361, 0.0, 0.0], [0.0, 11.361, 0.0], [0.0, 0.0, 30.509]], "sites_fractional": [["Ge", 0.0275, 0.0328, 0.4681], ["Ge", 0.2405, 0.2352, 0.4605], ["Ge", 0.0234, 0.5049, 0.4594], ["Ge", 0.2396, 0.7235, 0.4602], ["Ge", 0.5166, 0.9947, 0.4671], ["Ge", 0.7377, 0.2059, 0.4667], ["Ge", 0.5332, 0.5049, 0.4598], ["Ge", 0.7418, 0.7261, 0.4673], ["Ge", 0.1312, 0.3689, 0.4138], ["Ge", 0.3764, 0.1098, 0.4203], ["Ge", 0.1248, 0.8766, 0.4215], ["Ge", 0.3801, 0.6105, 0.4172], ["Ge", 0.6426, 0.3614, 0.4185], ["Ge", 0.8829, 0.1186, 0.4182], ["Ge", 0.6343, 0.8677, 0.4204], ["Ge", 0.8804, 0.6226, 0.4189], ["Ge", 0.9969, 0.25, 0.3714], ["Ge", 0.2486, 0.9961, 0.3729], ["Ge", 0.9996, 0.7534, 0.3737], ["Ge", 0.2514, 0.4974, 0.3701], ["Ge", 0.4994, 0.2453, 0.3747], ["Ge", 0.7516, 0.9971, 0.3729], ["Ge", 0.5012, 0.7494, 0.3739], ["Ge", 0.7543, 0.4991, 0.3726], ["Ge", 0.125, 0.125, 0.3258], ["Ge", 0.375, 0.375, 0.3258], ["Ge", 0.125, 0.625, 0.3258], ["Ge", 0.375, 0.875, 0.3258], ["Ge", 0.625, 0.125, 0.3258], ["Ge", 0.875, 0.375, 0.3258], ["Ge", 0.625, 0.625, 0.3258], ["Ge", 0.875, 0.875, 0.3258], ["Ge", 0.0, 0.0, 0.2793], ["Ge", 0.25, 0.25, 0.2793], ["Ge", 0.0, 0.5, 0.2793], ["Ge", 0.25, 0.75, 0.2793], ["Ge", 0.5, 0.0, 0.2793], ["Ge", 0.75, 0.25, 0.2793], ["Ge", 0.5, 0.5, 0.2793], ["Ge", 0.75, 0.75, 0.2793], ["Ge", 0.125, 0.375, 0.2327], ["Ge", 0.375, 0.125, 0.2327], ["Ge", 0.125, 0.875, 0.2327], ["Ge", 0.375, 0.625, 0.2327], ["Ge", 0.625, 0.375, 0.2327], ["Ge", 0.875, 0.125, 0.2327], ["Ge", 0.625, 0.875, 0.2327], ["Ge", 0.875, 0.625, 0.2327], ["Ge", 0.0, 0.25, 0.1862], ["Ge", 0.25, 0.0, 0.1862], ["Ge", 0.0, 0.75, 0.1862], ["Ge", 0.25, 0.5, 0.1862], ["Ge", 0.5, 0.25, 0.1862], ["Ge", 0.75, 0.0, 0.1862], ["Ge", 0.5, 0.75, 0.1862], ["Ge", 0.75, 0.5, 0.1862], ["Ge", 0.125, 0.125, 0.1396], ["Ge", 0.375, 0.375, 0.1396], ["Ge", 0.125, 0.625, 0.1396], ["Ge", 0.375, 0.875, 0.1396], ["Ge", 0.625, 0.125, 0.1396], ["Ge", 0.875, 0.375, 0.1396], ["Ge", 0.625, 0.625, 0.1396], ["Ge", 0.875, 0.875, 0.1396], ["Ge", 0.9996, 0.0035, 0.0902], ["Ge", 0.2487, 0.2505, 0.0944], ["Ge", 0.0028, 0.4993, 0.0958], ["Ge", 0.2452, 0.7566, 0.09], ["Ge", 0.5074, 0.9981, 0.0926], ["Ge", 0.747, 0.2505, 0.089], ["Ge", 0.497, 0.5055, 0.091], ["Ge", 0.7501, 0.7522, 0.0912], ["Ge", 0.1219, 0.3752, 0.05], ["Ge", 0.389, 0.1379, 0.0517], ["Ge", 0.1346, 0.8974, 0.0401], ["Ge", 0.3685, 0.6301, 0.0434], ["Ge", 0.6286, 0.391, 0.043], ["Ge", 0.8744, 0.1223, 0.0402], ["Ge", 0.634, 0.8827, 0.0414], ["Ge", 0.894, 0.6334, 0.0503], ["Ge", 0.9803, 0.2791, 0.0005], ["Ge", 0.2883, 0.0235, 0.997], ["Ge", 0.0011, 0.765, 0.9995], ["Ge", 0.2518, 0.4814, 0.0005], ["Ge", 0.4813, 0.2776, 0.0017], ["Ge", 0.7866, 0.9701, 0.9886], ["Ge", 0.4752, 0.7837, 0.0014], ["Ge", 0.7854, 0.5031, 0.0027], ["O", 0.5293, 0.9275, 0.7451], ["Be", 0.8546, 0.6494, 0.71], ["Be", 0.5157, 0.6771, 0.7006], ["O", 0.7661, 0.6714, 0.8404], ["Be", 0.0782, 0.4872, 0.6862], ["Er", 0.127, 0.9824, 0.6994], ["O", 0.3141, 0.3316, 0.4945], ["O", 0.1504, 0.5057, 0.9549], ["Er", 0.8704, 0.7707, 0.7954], ["O", 0.1225, 0.625, 0.4836], ["O", 0.8725, 0.0892, 0.7911], ["Be", 0.6739, 0.3695, 0.6274], ["O", 0.3716, 0.8953, 0.9886], ["Er", 0.4832, 0.3136, 0.7174], ["Be", 0.297, 0.1162, 0.8494], ["O", 0.5299, 0.7469, 0.6561], ["Be", 0.4011, 0.8661, 0.7442], ["Be", 0.1193, 0.3808, 0.9279], ["O", 0.7322, 0.0325, 0.8574], ["O", 0.5218, 0.9426, 0.6053], ["O", 0.0937, 0.8074, 0.5373], ["Be", 0.8104, 0.1485, 0.6389], ["O", 0.6037, 0.1255, 0.4679], ["Be", 0.3618, 0.0758, 0.7077], ["Be", 0.9177, 0.182, 0.827], ["Be", 0.8277, 0.0739, 0.5481], ["O", 0.2469, 0.3413, 0.9166], ["O", 0.6847, 0.1159, 0.6499], ["Be", 0.4098, 0.6735, 0.6287], ["Er", 0.5926, 0.9565, 0.6759], ["Be", 0.0066, 0.4464, 0.5484], ["O", 0.805, 0.5871, 0.7526], ["Be", 0.3495, 0.4506, 0.8212], ["Be", 0.2429, 0.2953, 0.6902], ["O", 0.3113, 0.9029, 0.5706], ["Be", 0.7486, 0.7566, 0.6464], ["O", 0.421, 0.4177, 0.8684], ["O", 0.524, 0.9727, 0.8216], ["O", 0.1135, 0.9786, 0.7997], ["O", 0.7813, 0.7473, 0.5229], ["Be", 0.5972, 0.8674, 0.7889], ["Be", 0.1753, 0.6779, 0.6631], ["Be", 0.869, 0.8731, 0.7039], ["Be", 0.9142, 0.4955, 0.7623], ["Be", 0.7735, 0.0123, 0.809], ["Be", 0.0815, 0.4695, 0.8466], ["O", 0.5007, 0.7455, 0.9464], ["O", 0.3259, 0.931, 0.7066], ["O", 0.7368, 0.227, 0.9065], ["O", 0.6486, 0.8395, 0.8819], ["Be", 0.1094, 0.6963, 0.8363], ["O", 0.5201, 0.4378, 0.5131], ["Be", 0.6344, 0.7254, 0.853], ["O", 0.5977, 0.5679, 0.7128], ["O", 0.6993, 0.7778, 0.5979], ["Be", 0.7043, 0.5456, 0.8444], ["Be", 0.407, 0.7074, 0.7851], ["Be", 0.4117, 0.8325, 0.5429], ["O", 0.775, 0.5709, 0.95], ["O", 0.4679, 0.7308, 0.5755], ["O", 0.5665, 0.1499, 0.5637], ["O", 0.1585, 0.1645, 0.8819], ["Be", 0.4446, 0.1993, 0.5763], ["O", 0.7864, 0.6401, 0.6666], ["O", 0.4111, 0.5317, 0.9328], ["O", 0.0779, 0.6007, 0.8726], ["Be", 0.5731, 0.1864, 0.6483], ["Be", 0.5182, 0.4958, 0.9005], ["O", 0.9661, 0.4226, 0.502], ["Be", 0.948, 0.0769, 0.7492], ["Be", 0.7175, 0.2667, 0.8588], ["O", 0.2476, 0.1831, 0.8073], ["Be", 0.5898, 0.009, 0.5612], ["Er", 0.0921, 0.3453, 0.7606], ["Be", 0.7784, 0.3086, 0.7739], ["Be", 0.7325, 0.4714, 0.9178], ["O", 0.8014, 0.4763, 0.8739], ["O", 0.292, 0.9848, 0.8489], ["O", 0.2858, 0.3185, 0.7374], ["O", 0.7484, 0.4185, 0.6658], ["O", 0.3078, 0.7784, 0.5081], ["Er", 0.8924, 0.6609, 0.8996], ["Be", 0.4604, 0.2901, 0.8536], ["Be", 0.2266, 0.8982, 0.8148], ["Be", 0.7998, 0.1083, 0.8982], ["O", 0.8212, 0.2906, 0.825], ["Be", 0.4912, 0.0324, 0.7768], ["O", 0.0243, 0.5408, 0.7284], ["Be", 0.0583, 0.6923, 0.7394], ["Be", 0.4039, 0.9041, 0.8384], ["Be", 0.5988, 0.9836, 0.8672], ["O", 0.8825, 0.2342, 0.6668], ["Be", 0.709, 0.6851, 0.5596], ["Be", 0.8337, 0.339, 0.6927], ["O", 0.0404, 0.5779, 0.5618], ["O", 0.9719, 0.4645, 0.8094], ["O", 0.5824, 0.5945, 0.8697], ["Be", 0.5125, 0.6018, 0.5795], ["O", 0.5009, 0.9375, 0.5209], ["Be", 0.3928, 0.6623, 0.9303], ["O", 0.0634, 0.0258, 0.6353], ["O", 0.2973, 0.7184, 0.6497], ["O", 0.343, 0.8402, 0.7916], ["O", 0.7239, 0.9824, 0.5527], ["O", 0.4704, 0.1288, 0.6753], ["O", 0.3524, 0.3618, 0.9928], ["O", 0.0454, 0.2216, 0.814], ["Be", 0.6731, 0.2299, 0.5559], ["O", 0.025, 0.3703, 0.8823], ["O", 0.4099, 0.7255, 0.729], ["O", 0.4134, 0.8082, 0.875], ["O", 0.4325, 0.3378, 0.7953], ["Be", 0.5788, 0.3539, 0.8], ["O", 0.1354, 0.1371, 0.486], ["O", 0.5946, 0.2824, 0.8435], ["O", 0.1064, 0.5698, 0.648], ["Be", 0.7037, 0.5401, 0.6799], ["O", 0.0538, 0.2586, 0.9504], ["O", 0.3902, 0.1844, 0.8785], ["Be", 0.7803, 0.8708, 0.5707], ["O", 0.0396, 0.3834, 0.5916], ["O", 0.9508, 0.9962, 0.5174], ["Be", 0.0276, 0.2266, 0.8986], ["O", 0.0544, 0.7074, 0.791], ["O", 0.157, 0.7515, 0.7068], ["O", 0.788, 0.9985, 0.932], ["O", 0.5565, 0.3217, 0.6453], ["Be", 0.7738, 0.9112, 0.8865], ["O", 0.6271, 0.4985, 0.8006], ["O", 0.443, 0.5379, 0.6155], ["Be", 0.0711, 0.5142, 0.6051], ["O", 0.5577, 0.7327, 0.8026], ["Be", 0.9005, 0.3994, 0.8485], ["O", 0.5254, 0.2089, 0.9516], ["O", 0.3912, 0.5811, 0.8062], ["Be", 0.9526, 0.9957, 0.6105], ["Be", 0.5235, 0.5927, 0.8206], ["Be", 0.4462, 0.1054, 0.9207], ["Be", 0.1617, 0.2658, 0.8399], ["Be", 0.6228, 0.4482, 0.5502], ["O", 0.036, 0.7076, 0.9473], ["Be", 0.3463, 0.1802, 0.6463], ["Er", 0.0659, 0.9785, 0.8682], ["O", 0.901, 0.8521, 0.8691], ["O", 0.3575, 0.1198, 0.6005], ["O", 0.2488, 0.142, 0.6813], ["Be", 0.5538, 0.8029, 0.6073], ["O", 0.6201, 0.6285, 0.4732], ["O", 0.3094, 0.0992, 0.9466], ["Be", 0.1243, 0.1169, 0.7889], ["O", 0.6149, 0.4128, 0.9246], ["O", 0.8818, 0.1107, 0.5965], ["O", 0.0716, 0.1396, 0.7408], ["O", 0.2628, 0.7002, 0.9237], ["O", 0.416, 0.1289, 0.7544], ["O", 0.935, 0.9807, 0.7157], ["Be", 0.4059, 0.3666, 0.5273], ["O", 0.686, 0.3533, 0.5764], ["Be", 0.0801, 0.6722, 0.5317], ["O", 0.9117, 0.8808, 0.5874], ["Be", 0.9869, 0.8866, 0.5463], ["Be", 0.6703, 0.5557, 0.7574], ["O", 0.6384, 0.5742, 0.5643], ["O", 0.5198, 0.9953, 0.9094], ["O", 0.6484, 0.3024, 0.7575], ["O", 0.1997, 0.4074, 0.8247], ["O", 0.87, 0.8377, 0.9818], ["Be", 0.2232, 0.8422, 0.5428], ["O", 0.9264, 0.7573, 0.7223], ["O", 0.7605, 0.868, 0.6742], ["O", 0.3416, 0.3234, 0.6546], ["O", 0.9337, 0.132, 0.8793], ["Be", 0.3397, 0.2398, 0.7766], ["Be", 0.2997, 0.7755, 0.6974], ["O", 0.7776, 0.1958, 0.5231], ["Be", 0.3867, 0.9885, 0.5955], ["O", 0.418, 0.3311, 0.5741], ["Er", 0.0473, 0.2255, 0.6332], ["Be", 0.6257, 0.2783, 0.9268], ["Be", 0.3442, 0.4297, 0.9099], ["O", 0.1759, 0.8056, 0.8534], ["O", 0.874, 0.3623, 0.7417], ["O", 0.869, 0.3801, 0.9836], ["Be", 0.4256, 0.3933, 0.6209], ["O", 0.7325, 0.9003, 0.7855], ["Be", 0.1444, 0.6301, 0.9266], ["Be", 0.514, 0.8521, 0.9086], ["O", 0.1115, 0.3541, 0.6847], ["Be", 0.2672, 0.2068, 0.9129], ["Be", 0.2843, 0.7799, 0.8846]]}, "structure_after_r2scan": {"lattice_angstrom": [[11.361, 0.0, 0.0], [0.0, 11.361, 0.0], [0.0, 0.0, 30.509]], "sites_fractional": [["Ge", 0.0243, 0.0338, 0.4699], ["Ge", 0.2389, 0.2321, 0.4615], ["Ge", 0.022, 0.5032, 0.4597], ["Ge", 0.2361, 0.7235, 0.4614], ["Ge", 0.5158, 0.9908, 0.4679], ["Ge", 0.7316, 0.2039, 0.4668], ["Ge", 0.5288, 0.5051, 0.4611], ["Ge", 0.7402, 0.7178, 0.4682], ["Ge", 0.1317, 0.3675, 0.4149], ["Ge", 0.3747, 0.107, 0.4215], ["Ge", 0.1225, 0.8768, 0.4231], ["Ge", 0.3764, 0.6105, 0.4186], ["Ge", 0.6373, 0.3614, 0.4197], ["Ge", 0.8811, 0.1192, 0.4192], ["Ge", 0.6352, 0.8639, 0.4218], ["Ge", 0.8787, 0.6187, 0.4191], ["Ge", 0.9965, 0.25, 0.3714], ["Ge", 0.247, 0.9953, 0.3728], ["Ge", 0.9986, 0.7521, 0.3738], ["Ge", 0.2504, 0.4966, 0.3701], ["Ge", 0.4973, 0.2431, 0.3747], ["Ge", 0.7505, 0.9957, 0.3731], ["Ge", 0.5006, 0.748, 0.374], ["Ge", 0.7515, 0.4963, 0.3723], ["Ge", 0.125, 0.125, 0.3258], ["Ge", 0.375, 0.375, 0.3258], ["Ge", 0.125, 0.625, 0.3258], ["Ge", 0.375, 0.875, 0.3258], ["Ge", 0.625, 0.125, 0.3258], ["Ge", 0.875, 0.375, 0.3258], ["Ge", 0.625, 0.625, 0.3258], ["Ge", 0.875, 0.875, 0.3258], ["Ge", 0.0, 0.0, 0.2793], ["Ge", 0.25, 0.25, 0.2793], ["Ge", 0.0, 0.5, 0.2793], ["Ge", 0.25, 0.75, 0.2793], ["Ge", 0.5, 0.0, 0.2793], ["Ge", 0.75, 0.25, 0.2793], ["Ge", 0.5, 0.5, 0.2793], ["Ge", 0.75, 0.75, 0.2793], ["Ge", 0.125, 0.375, 0.2327], ["Ge", 0.375, 0.125, 0.2327], ["Ge", 0.125, 0.875, 0.2327], ["Ge", 0.375, 0.625, 0.2327], ["Ge", 0.625, 0.375, 0.2327], ["Ge", 0.875, 0.125, 0.2327], ["Ge", 0.625, 0.875, 0.2327], ["Ge", 0.875, 0.625, 0.2327], ["Ge", 0.0, 0.25, 0.1862], ["Ge", 0.25, 0.0, 0.1862], ["Ge", 0.0, 0.75, 0.1862], ["Ge", 0.25, 0.5, 0.1862], ["Ge", 0.5, 0.25, 0.1862], ["Ge", 0.75, 0.0, 0.1862], ["Ge", 0.5, 0.75, 0.1862], ["Ge", 0.75, 0.5, 0.1862], ["Ge", 0.125, 0.125, 0.1396], ["Ge", 0.375, 0.375, 0.1396], ["Ge", 0.125, 0.625, 0.1396], ["Ge", 0.375, 0.875, 0.1396], ["Ge", 0.625, 0.125, 0.1396], ["Ge", 0.875, 0.375, 0.1396], ["Ge", 0.625, 0.625, 0.1396], ["Ge", 0.875, 0.875, 0.1396], ["Ge", 0.9969, 0.0037, 0.0909], ["Ge", 0.2461, 0.2534, 0.0952], ["Ge", 0.0003, 0.5005, 0.0964], ["Ge", 0.2433, 0.7581, 0.0906], ["Ge", 0.5048, 0.9993, 0.0932], ["Ge", 0.7445, 0.2526, 0.0897], ["Ge", 0.4944, 0.5063, 0.0914], ["Ge", 0.7478, 0.7546, 0.0921], ["Ge", 0.1196, 0.3777, 0.0504], ["Ge", 0.384, 0.1385, 0.0531], ["Ge", 0.1293, 0.8958, 0.0404], ["Ge", 0.3642, 0.6305, 0.0438], ["Ge", 0.6245, 0.3911, 0.043], ["Ge", 0.8712, 0.1243, 0.0416], ["Ge", 0.6295, 0.8829, 0.042], ["Ge", 0.8884, 0.6334, 0.0516], ["Ge", 0.977, 0.2801, 0.0029], ["Ge", 0.2821, 0.0248, 0.9992], ["Ge", 0.9924, 0.7642, 0.0012], ["Ge", 0.2467, 0.4841, 0.0004], ["Ge", 0.475, 0.2775, 0.0032], ["Ge", 0.7805, 0.9739, 0.991], ["Ge", 0.47, 0.785, 0.0033], ["Ge", 0.7812, 0.504, 0.0042], ["O", 0.5203, 0.9327, 0.746], ["Be", 0.8373, 0.654, 0.711], ["Be", 0.511, 0.6837, 0.7019], ["O", 0.7561, 0.673, 0.8417], ["Be", 0.0683, 0.4884, 0.6877], ["Er", 0.1205, 0.9922, 0.6999], ["O", 0.311, 0.329, 0.4961], ["O", 0.141, 0.5083, 0.9558], ["Er", 0.8567, 0.7689, 0.7954], ["O", 0.1169, 0.6273, 0.4843], ["O", 0.863, 0.0904, 0.792], ["Be", 0.6643, 0.371, 0.629], ["O", 0.3684, 0.8987, 0.9922], ["Er", 0.4691, 0.3164, 0.7191], ["Be", 0.285, 0.1188, 0.8507], ["O", 0.5559, 0.7645, 0.6628], ["Be", 0.3923, 0.8701, 0.7445], ["Be", 0.1096, 0.3823, 0.9291], ["O", 0.7229, 0.0338, 0.8589], ["O", 0.5125, 0.9456, 0.6083], ["O", 0.0851, 0.8105, 0.5383], ["Be", 0.8019, 0.1541, 0.6396], ["O", 0.5973, 0.1247, 0.4695], ["Be", 0.3536, 0.0787, 0.7095], ["Be", 0.9074, 0.184, 0.8279], ["Be", 0.8216, 0.0783, 0.5492], ["O", 0.2383, 0.342, 0.9193], ["O", 0.6759, 0.1233, 0.6506], ["Be", 0.3717, 0.6625, 0.6191], ["Er", 0.5881, 0.965, 0.6777], ["Be", 0.9998, 0.4519, 0.5494], ["O", 0.7937, 0.5892, 0.7543], ["Be", 0.3382, 0.453, 0.8215], ["Be", 0.2312, 0.2964, 0.6917], ["O", 0.3036, 0.9053, 0.5717], ["Be", 0.7074, 0.7605, 0.6529], ["O", 0.4095, 0.4203, 0.8692], ["O", 0.5142, 0.9757, 0.8229], ["O", 0.103, 0.9836, 0.8013], ["O", 0.7851, 0.7353, 0.5231], ["Be", 0.5873, 0.8699, 0.7897], ["Be", 0.1624, 0.6814, 0.6645], ["Be", 0.8646, 0.8747, 0.7031], ["Be", 0.9044, 0.4976, 0.7632], ["Be", 0.7648, 0.013, 0.8104], ["Be", 0.0701, 0.4718, 0.8476], ["O", 0.4885, 0.7475, 0.9477], ["O", 0.3157, 0.9339, 0.7073], ["O", 0.7264, 0.2291, 0.9078], ["O", 0.639, 0.8408, 0.8836], ["Be", 0.0966, 0.7012, 0.8373], ["O", 0.5159, 0.4394, 0.5152], ["Be", 0.6246, 0.7283, 0.8541], ["O", 0.5833, 0.5667, 0.7146], ["O", 0.6894, 0.7827, 0.5985], ["Be", 0.6929, 0.5477, 0.8456], ["Be", 0.3955, 0.7103, 0.7853], ["Be", 0.4039, 0.8351, 0.5441], ["O", 0.7723, 0.5712, 0.951], ["O", 0.4551, 0.7306, 0.5812], ["O", 0.5547, 0.15, 0.5637], ["O", 0.1479, 0.1657, 0.8831], ["Be", 0.4335, 0.1986, 0.5771], ["O", 0.7659, 0.6455, 0.6693], ["O", 0.3977, 0.5339, 0.9341], ["O", 0.0656, 0.6043, 0.8736], ["Be", 0.5636, 0.1926, 0.6507], ["Be", 0.507, 0.4993, 0.902], ["O", 0.963, 0.4247, 0.5031], ["Be", 0.9411, 0.0768, 0.7506], ["Be", 0.7062, 0.2674, 0.8599], ["O", 0.2365, 0.1865, 0.8088], ["Be", 0.5822, 0.0099, 0.5626], ["Er", 0.0806, 0.3483, 0.7613], ["Be", 0.767, 0.3096, 0.7748], ["Be", 0.7233, 0.4744, 0.9191], ["O", 0.7905, 0.4785, 0.8749], ["O", 0.2823, 0.9875, 0.8499], ["O", 0.2731, 0.3225, 0.7391], ["O", 0.739, 0.4215, 0.6671], ["O", 0.3012, 0.7737, 0.5111], ["Er", 0.8832, 0.6613, 0.8991], ["Be", 0.4489, 0.2922, 0.8549], ["Be", 0.2162, 0.9021, 0.8159], ["Be", 0.7907, 0.11, 0.8998], ["O", 0.8097, 0.292, 0.8262], ["Be", 0.4815, 0.0364, 0.7781], ["O", 0.0177, 0.5396, 0.7307], ["Be", 0.0468, 0.6963, 0.7404], ["Be", 0.3936, 0.9072, 0.8394], ["Be", 0.5889, 0.9854, 0.8685], ["O", 0.8732, 0.2379, 0.6685], ["Be", 0.7084, 0.6883, 0.5613], ["Be", 0.8233, 0.3421, 0.6943], ["O", 0.0373, 0.582, 0.5627], ["O", 0.9605, 0.4668, 0.8108], ["O", 0.5707, 0.5979, 0.8709], ["Be", 0.5104, 0.6034, 0.5832], ["O", 0.4978, 0.9335, 0.5226], ["Be", 0.3796, 0.6653, 0.9325], ["O", 0.0589, 0.038, 0.6369], ["O", 0.2861, 0.72, 0.6496], ["O", 0.3328, 0.8433, 0.792], ["O", 0.7182, 0.9869, 0.5572], ["O", 0.4633, 0.1338, 0.6782], ["O", 0.3472, 0.3637, 0.9967], ["O", 0.0342, 0.2265, 0.8149], ["Be", 0.6618, 0.2304, 0.5561], ["O", 0.0155, 0.3725, 0.8837], ["O", 0.4007, 0.73, 0.7285], ["O", 0.4015, 0.8108, 0.8761], ["O", 0.4214, 0.341, 0.796], ["Be", 0.5673, 0.3559, 0.801], ["O", 0.1328, 0.1368, 0.4883], ["O", 0.5831, 0.2844, 0.8449], ["O", 0.096, 0.5719, 0.6497], ["Be", 0.6892, 0.541, 0.6813], ["O", 0.0445, 0.2598, 0.9516], ["O", 0.3788, 0.1867, 0.8797], ["Be", 0.7734, 0.8827, 0.5804], ["O", 0.0253, 0.3893, 0.5934], ["O", 0.9439, 1.0, 0.5191], ["Be", 0.0178, 0.2276, 0.8999], ["O", 0.041, 0.7122, 0.7923], ["O", 0.1476, 0.7546, 0.7079], ["O", 0.7823, 0.9997, 0.9339], ["O", 0.5456, 0.3275, 0.6478], ["Be", 0.765, 0.9122, 0.8876], ["O", 0.6158, 0.5004, 0.8023], ["O", 0.4273, 0.537, 0.6149], ["Be", 0.0593, 0.519, 0.6064], ["O", 0.5482, 0.7359, 0.8036], ["Be", 0.8886, 0.4013, 0.8491], ["O", 0.516, 0.2116, 0.9523], ["O", 0.3801, 0.5843, 0.8067], ["Be", 0.95, 0.0046, 0.6118], ["Be", 0.5121, 0.5956, 0.8216], ["Be", 0.4364, 0.1075, 0.9218], ["Be", 0.1505, 0.2691, 0.8407], ["Be", 0.6191, 0.4513, 0.5516], ["O", 0.0208, 0.7076, 0.9482], ["Be", 0.3374, 0.1827, 0.6486], ["Er", 0.0537, 0.9807, 0.8681], ["O", 0.8914, 0.853, 0.8699], ["O", 0.3497, 0.1206, 0.6035], ["O", 0.2422, 0.1447, 0.6844], ["Be", 0.5457, 0.8077, 0.6107], ["O", 0.6123, 0.6295, 0.4759], ["O", 0.3005, 0.1008, 0.9485], ["Be", 0.114, 0.1215, 0.7902], ["O", 0.6048, 0.4173, 0.9263], ["O", 0.8762, 0.1177, 0.5978], ["O", 0.0628, 0.1439, 0.7421], ["O", 0.2499, 0.7044, 0.9254], ["O", 0.4052, 0.1328, 0.7563], ["O", 0.9335, 0.9791, 0.7176], ["Be", 0.4025, 0.3663, 0.5285], ["O", 0.6755, 0.3524, 0.5782], ["Be", 0.0719, 0.6756, 0.5313], ["O", 0.9082, 0.8878, 0.5907], ["Be", 0.9767, 0.8886, 0.5476], ["Be", 0.6589, 0.5545, 0.7585], ["O", 0.6348, 0.5766, 0.5683], ["O", 0.5094, 0.9971, 0.9107], ["O", 0.6362, 0.3055, 0.7584], ["O", 0.1883, 0.4097, 0.8259], ["O", 0.8619, 0.8412, 0.9869], ["Be", 0.2153, 0.8436, 0.5437], ["O", 0.9152, 0.757, 0.7231], ["O", 0.7538, 0.8778, 0.6751], ["O", 0.3312, 0.3255, 0.6568], ["O", 0.9242, 0.1332, 0.8802], ["Be", 0.3279, 0.2429, 0.7778], ["Be", 0.2894, 0.7796, 0.6975], ["O", 0.7679, 0.197, 0.524], ["Be", 0.3783, 0.9898, 0.5979], ["O", 0.4072, 0.33, 0.5756], ["Er", 0.033, 0.2335, 0.6337], ["Be", 0.6157, 0.2823, 0.9281], ["Be", 0.3326, 0.4318, 0.9104], ["O", 0.1639, 0.8099, 0.8548], ["O", 0.8637, 0.3635, 0.7434], ["O", 0.8639, 0.3796, 0.9872], ["Be", 0.4146, 0.3915, 0.622], ["O", 0.7232, 0.9008, 0.7873], ["Be", 0.1314, 0.6331, 0.9274], ["Be", 0.5028, 0.8534, 0.9096], ["O", 0.0996, 0.3545, 0.6859], ["Be", 0.2567, 0.2074, 0.9145], ["Be", 0.2722, 0.7833, 0.8859]]}, "definitions": "The barrier for holes is the channel's valence edge less the insulator's, and that for electrons is the insulator's conduction edge less the channel's. By our own rule, the glass's valence edge passes over one filled level for every 20 anions, which in oxides usually puts it 0.2 to 0.7 eV under the highest, and with nitrogen can put it further. Its conduction edge passes over up to as many empty levels that are spread over fewer than ten atoms.", "run_times": ["r²SCAN and HSE06 on the channel's crystal in our DFT code (8 atoms): 44 s on 16 vCPUs (Intel Xeon).", "melt, quench and vibrations of the glass with PET-MAD, 6 runs (133 atoms): 4,150 to 4,262 s each on 4 vCPUs (AMD EPYC).", "r²SCAN relaxation of the glass in our DFT code, 6 runs (133 atoms): 213 to 544 s each on 16 vCPUs (AMD EPYC, Intel Xeon).", "levels of the glass in our DFT code, once with HSE06 and twice with dielectric-dependent PBE0, 6 runs (133 atoms): 151 to 273 s each on 16 vCPUs (AMD EPYC, Intel Xeon).", "melt and quench of the insulator on the channel with PET-MAD, 10 runs (278 atoms): 735 to 3,117 s each on 16 vCPUs (AMD EPYC, Intel Xeon).", "r²SCAN relaxation of the stack in our DFT code, 10 runs (278 atoms): 236 to 1,411 s each on 16 vCPUs (AMD EPYC, Intel Xeon)."]}